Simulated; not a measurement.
{"formula": "Fr2Ag2ZrSe4", "space_group": "C222", "property": "band gap", "method": {"name": "HSE06, without phonons or spin–orbit coupling, but for the values that name the coupling", "program": "dft", "known_error": "In our tests on nine compounds of Cu with an early transition metal, HSE06 was usually too wide, by 0.3 eV on average, and in two such oxides of Ag it was within 0.25."}, "notes": ["The change that spin–orbit coupling makes to the gap is from HSE06 made self-consistent with it.", "Coordinates of k are in the reciprocal axes of the conventional cell.", "The remaining notes are on the crystal's structure and ground state.", "Nearly all the compounds of Fr from which the hull is built are copies of like elements' compounds, so a missing competing phase is likelier than usual."], "structure": {"cell": {"a": 6.303, "b": 14.521, "c": 6.296}, "sites": [["Fr", "4k", 0.25, 0.25, 0.2694], ["Ag", "2a", 0, 0, 0], ["Ag", "2c", 0.5, 0, 0.5], ["Zr", "2b", 0, 0.5, 0], ["Se", "8l", 0.2335, 0.3976, 0.7683]], "relaxed_in": "r²SCAN+rVV10", "starting_structure": "a guess, made by putting other elements into another crystal's structure, with its cell estimated from like compounds, by learned potentials and a fit to DFT's volumes"}, "values": {"band_gap_eV": 2.63, "gap_type": "indirect", "valence_top_at": "zone-boundary point k = (0.5, 0.5, 0.5)", "conduction_bottom_at": "Γ", "least_direct_gap_eV": 3.01, "least_direct_gap_at": "Γ", "band_gap_with_spin_orbit_eV": 2.6, "least_direct_gap_with_spin_orbit_eV": 2.98}, "ground_state": {"method": "r²SCAN+rVV10", "program": "dft", "energy_above_hull_meV_per_atom": 0, "band_gap_eV": 2.17, "band_gap_with_spin_orbit_eV": 2.15, "magnetic_order": "none"}, "run_times": {"this_property": ["HSE06 single point with band energies, 2 runs (9 atoms): 32 s (36 k-points, bands at 4 k-points) and 34 s (3×3×3 k-mesh, bands at 2 k-points) on 32 vCPUs (Intel Xeon).", "HSE06+SOC single point with band energies (9 atoms, 3×3×3 k-mesh, bands at 2 k-points): 15 min on 32 vCPUs (Intel Xeon).", "Together these used 8.7 vCPU-hours."]}}